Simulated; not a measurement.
{"formula": "CsPdAlF6", "space_group": "Pnma", "property": "magnetic ground state among collinear orders", "method": {"name": "r²SCAN", "program": "dft", "known_error": "On insulators without a U in our tests, it told rightly whether a magnet has a net moment or is an antiferromagnet in 124 of 135, missed measured ordered moments by 0.4 μB on average, and gave an order to 9 of 22 that really have none. Its competing phases and elements may have used one too. Put on one zero, their energies agreed within 0.13 meV per atom in nine of ten, but about one magnetic run in fifty ended in another state."}, "notes": ["The moments are spins alone, and a site's is that within a sphere whose radius is about 0.4 of its atom's shortest bond.", "A label such as F3 counts that element's sites, in the structure's order."], "caution": "Some of these results are doubtful; see the notes after them.", "structure": {"cell": {"a": 7.562, "b": 7.18, "c": 10.208}, "sites": [["Cs", "4c", 0.0009, 0.25, 0.3578], ["Pd", "4c", 0.2491, 0.25, 0.7496], ["Al", "4a", 0, 0, 0], ["F", "4c", 0.0008, 0.25, 0.0222], ["F", "4c", 0.4989, 0.25, 0.8482], ["F", "8d", 0.1676, 0.0172, 0.8754], ["F", "8d", 0.1696, 0.518, 0.1231]], "relaxed_in": "r²SCAN", "starting_structure": "a calculated one from the Materials Project"}, "values": {"magnetic_order": "antiferromagnetic", "kind_of_order_is_decided_in_this_method": true, "net_moment_μB_per_formula_unit": 0.0, "site_moments_μB": {"Pd": [1.41, -1.41], "F3": [0.06, -0.06], "F4": [0.06, -0.06]}, "list_of_orders": [{"order": "the ground state's order (spins opposed in all of the Pd–Pd pairs at 3.78 Å and all at 6.24 Å)", "energy_meV_per_magnetic_atom": -23}, {"order": "spins opposed in all of the Pd–Pd pairs at 3.78 Å and half at 6.24 Å", "energy_meV_per_magnetic_atom": -22}, {"order": "spins opposed in all of the Pd–Pd pairs at 3.78 Å and none at 6.24 Å", "energy_meV_per_magnetic_atom": -22}, {"order": "spins opposed in none of the Pd–Pd pairs at 3.78 Å and all at 6.24 Å", "energy_meV_per_magnetic_atom": -0.3}, {"order": "parallel spins", "energy_meV_per_magnetic_atom": 0}]}, "ground_state": {"method": "r²SCAN", "program": "dft", "energy_above_hull_meV_per_atom": 0}, "notes_on_the_results": {"notes": ["By their coarse meshes of k-points, the list's energies can be several meV off.", "The crystal's structure is within 0.1 Å of space group Imma.", "Spins are opposed in all of the Pd–Pd pairs at 3.78 Å. The spins form alternating (101) layers, 3.0 Å apart.", "This is the lowest state found from 17 collinear starts. The list's distances and energies, per Pd, are from rougher runs with fewer k-points, on one structure close to the final one. With the two compared states relaxed and with the full k-points, this state lies 19.3 meV per Pd below parallel spins. The list leaves out further states, from −0.2 up.", "Without a U, the gap in r²SCAN of a compound with moments on an open d shell can be several times too narrow."]}}